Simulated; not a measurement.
{"formula": "Li7NbO6", "space_group": "R3", "property": "Seebeck coefficient against doping and temperature", "of": {"carriers": "holes"}, "method": {"name": "Boltzmann equation at a constant relaxation time, on r²SCAN's bands with spin–orbit coupling", "program": "The DFT code and BoltzTraP2 26.3.1"}, "notes": ["BoltzTraP2 interpolated the bands from 190 k-points that symmetry leaves distinct, and misses further points near the edges by about 3 meV.", "Each mass is that of one parabolic band with as many holes and the same conductivity or Seebeck coefficient.", "The values without an axis are for grains of all orientations side by side.", "While one sign of carrier conducts, the coefficient depends on how the relaxation time changes with energy, and not on its length. The second set of values has scattering in proportion to the density of states, which in doped crystals missed measurements by more, nearly always falling short, and sometimes had the wrong sign.", "Doping only moves the Fermi level in the static crystal's bands, which is crude at 10²¹ per cm³. Phonon drag and polarons are left out, and whether the crystal can be so doped or so heated isn't calculated.", "The remaining notes are on the crystal's structure and ground state.", "In a wide-gap oxide of Ti, V, Nb, Ta, Mo or W, the gap in r²SCAN is typically 0 to 15% below the measured edge of absorption, by our tests."], "caution": "Some of these results are doubtful; see the notes after them.", "structure": {"cell": {"a": 5.516, "c": 14.576}, "sites": [["Li", "3a", 0, 0, 0], ["Li", "9b", 0.0065, 0.3886, 0.4619], ["Li", "9b", 0.0151, 0.7278, 0.5645], ["Nb", "3a", 0, 0, 0.3477], ["O", "9b", 0.0486, 0.6771, 0.095], ["O", "9b", 0.0549, 0.3531, 0.932]], "relaxed_in": "r²SCAN", "starting_structure": "a calculated one from the Materials Project"}, "values": {"net_doping_per_cm3": [1e+18, 1e+19, 1e+20, 1e+21], "seebeck_coefficient_microvolt_per_K": {"300 K": [618, 420, 232, 106], "600 K": [774, 576, 380, 205], "900 K": [855, 656, 459, 268]}, "seebeck_coefficient_with_scattering_by_density_of_states_microvolt_per_K": {"300 K": [535, 338, 148, -8], "600 K": [666, 467, 271, 86], "900 K": [747, 548, 351, 159]}, "seebeck_coefficient_by_axis_microvolt_per_K": {"a": {"300 K": [659, 462, 279, 155], "600 K": [816, 618, 421, 237], "900 K": [879, 680, 483, 288]}, "c": {"300 K": [604, 406, 216, 77], "600 K": [749, 551, 356, 181], "900 K": [836, 638, 441, 252]}}, "conductivity_over_relaxation_time_1e18_per_ohm_m_s": {"300 K": [0.013, 0.12, 1.1, 6.7], "600 K": [0.0052, 0.052, 0.51, 4.2], "900 K": [0.0031, 0.031, 0.31, 2.8]}, "conductivity_over_relaxation_time_by_axis_1e18_per_ohm_m_s": {"a": {"300 K": [0.0047, 0.047, 0.45, 3.7], "600 K": [0.0029, 0.029, 0.29, 2.6], "900 K": [0.002, 0.02, 0.2, 1.9]}, "c": {"300 K": [0.028, 0.28, 2.5, 12], "600 K": [0.0099, 0.099, 0.96, 7.3], "900 K": [0.0053, 0.053, 0.52, 4.6]}}, "fermi_level_below_the_valence_band_top_eV": {"300 K": [-0.12, -0.06, 0.0, 0.08], "600 K": [-0.34, -0.22, -0.1, 0.02], "900 K": [-0.6, -0.42, -0.24, -0.05]}, "conductivity_mass_in_electron_masses": {"300 K": [2.2, 2.3, 2.5, 4.2], "600 K": [5.4, 5.4, 5.5, 6.8], "900 K": [9.1, 9.1, 9.2, 10]}, "seebeck_mass_in_electron_masses": {"300 K": [2.6, 2.6, 2.7, 3.9], "600 K": [4.4, 4.4, 4.5, 5.0], "900 K": [5.5, 5.5, 5.5, 5.7]}, "highest_power_factor_over_relaxation_time_1e10_W_per_m_K2_s": {"300 K": 7.5, "600 K": 17, "900 K": 20}, "doping_at_that_power_factor_per_cm3": {"300 K": 1e+21, "600 K": 1e+21, "900 K": 1e+21}, "seebeck_coefficient_at_that_power_factor_microvolt_per_K": {"300 K": 106, "600 K": 205, "900 K": 268}, "gap_of_these_bands_eV": 4.26}, "ground_state": {"method": "r²SCAN", "program": "dft", "energy_above_hull_meV_per_atom": 39, "magnetic_order": "none"}, "notes_on_the_results": {"notes": ["The bands have a gap of 4.26 eV, against a gap of 4.27 eV without spin–orbit coupling.", "Within 0.3 eV of their top, the valence bands have maxima at Γ (one valley), at a point near k = (0.21, −0.12, 0.26) (6 valleys, 0.17 eV lower) and at a point near k = (0, 0, 1) (2 valleys, 0.21 eV lower). Here k is in the reciprocal axes of the conventional cell. Valleys with a barrier of under 15 meV between them count as one.", "The highest power factor is sought among the dopings of 10¹⁷ to 10²¹ per cm³ that give the coefficient the carriers' own sign, and leave the Fermi level within 0.5 eV of the gap. At 300, 600 and 900 K it is still rising at one of those limits."], "on_the_method": {"known_error": "In our only tests with gaps over 1 eV in r²SCAN, on three oxides and TiCoSb, whose gaps reach 2.2 eV, it fell short of all 14 measured coefficients, typically by a third."}}, "run_times": {"this_property": ["r²SCAN+SOC single point with band energies, 3 runs (14 atoms, 4×4×4 k-mesh): from 11 s (bands at 15 k-points) to 25 s (bands at 155 k-points) on 16 vCPUs (AMD EPYC), summing to 54 s.", "BoltzTraP2, band interpolation and Boltzmann transport (14 atoms, 22 bands, 190 irreducible k-points): 18 s on 4 vCPUs (AMD EPYC).", "BoltzTraP2, band interpolation and search for valleys (14 atoms, 22 bands, 190 irreducible k-points): 7 s on 4 vCPUs (AMD EPYC).", "Together these used 16 vCPU-minutes."]}}